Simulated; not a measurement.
{"series": "Capture at the (-1/-2) level of Ga on an anion's site, in several hosts", "what_changes": "the host", "about": "These values are gathered from the members' own records, and the series may have further members that aren't given here. A pair of members is compared in the methods that have both. The methods disagree on it if two put it in opposite orders, each by more than any stated margin, and it's otherwise too close to tell if one is within that margin. Signs are counted likewise. A percentage is null where the mean size is within the margin. Agreement between methods doesn't show that they're right.", "quantities": [{"quantity": "the level above the valence band, in eV", "methods_and_checks": ["DFT, in supercells of 120 to 224 sites, with the screened hybrid HSE06, r²SCAN with 1/ε∞ of exact exchange (DD-r²SCAN), the middle-range hybrid HISS and plain r²SCAN. Each has its own band edges and its own curves, along the line between the two charges' minima. A small v is a vacancy. HSE06's levels passed their lab check, missing 55 measured ones, mostly in Si, Ge and GaN, by 0.13 eV on average (10% of the gap), while HISS's and r²SCAN's failed it. HSE06's differences within a host missed by 0.14 eV, nearly their own mean size, its only three in oxides were about 0.4 eV too shallow, and no gate oxide or silicon nitride was checked."], "members": [{"member": "Ga_Sb in zinc-blende GaSb", "note": "Its own record has further notes.", "HSE06": 0.24, "HISS": 0.3}, {"member": "Ga_As in zinc-blende GaAs", "HSE06": 0.75, "DD-r²SCAN": 0.75, "HISS": 0.89, "r²SCAN": 0.56}, {"member": "Ga_P in zinc-blende InP", "HSE06": 1.09, "DD-r²SCAN": 1.12, "HISS": 1.27, "r²SCAN": 0.87}, {"member": "Ga_P in zinc-blende GaP", "HSE06": 1.22, "DD-r²SCAN": 1.24, "HISS": 1.41}, {"member": "Ga_N in wurtzite GaN", "note": "Its own record has further notes. It's outside the gap in r²SCAN.", "HSE06": 3.16, "DD-r²SCAN": 3.41, "HISS": 3.58, "r²SCAN": 2.61}]}, {"quantity": "the mean of the two charges' relaxation energies, in eV", "methods_and_checks": ["DFT, in supercells of 120 to 224 sites, with the screened hybrid HSE06, r²SCAN with 1/ε∞ of exact exchange (DD-r²SCAN), the middle-range hybrid HISS and plain r²SCAN. Each has its own band edges and its own curves, along the line between the two charges' minima. A small v is a vacancy. These missed their lab check: 20 in HSE06, mostly in GaN, were too large by 0.17 eV on average (53% of their mean), as an offset and not a factor, though changes within a host were good to 28%."], "members": [{"member": "Ga_Sb in zinc-blende GaSb", "note": "Its own record has further notes. HSE06's and HISS's rest on an extended curve.", "HSE06": 0.06, "HISS": 0.14}, {"member": "Ga_As in zinc-blende GaAs"}, {"member": "Ga_P in zinc-blende InP", "HSE06": 0.26, "HISS": 0.3}, {"member": "Ga_P in zinc-blende GaP", "DD-r²SCAN": 0.27, "HISS": 0.33}, {"member": "Ga_N in wurtzite GaN", "note": "Its own record has further notes.", "HSE06": 0.52, "DD-r²SCAN": 0.53, "HISS": 0.57}]}, {"quantity": "the classical barrier to capturing an electron, in eV, where the level is in the gap and the curves give one under 2.5", "methods_and_checks": ["DFT, in supercells of 120 to 224 sites, with the screened hybrid HSE06, r²SCAN with 1/ε∞ of exact exchange (DD-r²SCAN), the middle-range hybrid HISS and plain r²SCAN. Each has its own band edges and its own curves, along the line between the two charges' minima. A small v is a vacancy. These missed their lab check: half of 16 in HSE06 were 0.12 to 2.3 eV where the measured activation energy is under 0.09, so a high one doesn't show that the real capture is slow."], "members": [{"member": "Ga_Sb in zinc-blende GaSb", "note": "Its own record has further notes."}, {"member": "Ga_As in zinc-blende GaAs", "r²SCAN": 0.04}, {"member": "Ga_P in zinc-blende InP", "HSE06": 0.0, "DD-r²SCAN": 0.01, "HISS": 0.01, "r²SCAN": 0.0}, {"member": "Ga_P in zinc-blende GaP"}, {"member": "Ga_N in wurtzite GaN", "note": "Its own record has further notes.", "DD-r²SCAN": 0.03, "HISS": 0.0}]}, {"quantity": "the classical barrier to capturing a hole, in eV, where the level is in the gap and the curves give one under 2.5", "methods_and_checks": ["DFT, in supercells of 120 to 224 sites, with the screened hybrid HSE06, r²SCAN with 1/ε∞ of exact exchange (DD-r²SCAN), the middle-range hybrid HISS and plain r²SCAN. Each has its own band edges and its own curves, along the line between the two charges' minima. A small v is a vacancy. These missed their lab check: half of 16 in HSE06 were 0.12 to 2.3 eV where the measured activation energy is under 0.09, so a high one doesn't show that the real capture is slow."], "members": [{"member": "Ga_Sb in zinc-blende GaSb", "note": "Its own record has further notes. HSE06's and HISS's rest on an extended curve."}, {"member": "Ga_As in zinc-blende GaAs", "note": "HSE06's, DD-r²SCAN's, HISS's and r²SCAN's rest on an extended curve."}, {"member": "Ga_P in zinc-blende InP", "note": "HSE06's, DD-r²SCAN's, HISS's and r²SCAN's rest on an extended curve."}, {"member": "Ga_P in zinc-blende GaP", "note": "HSE06's, DD-r²SCAN's, HISS's and r²SCAN's rest on an extended curve."}, {"member": "Ga_N in wurtzite GaN", "note": "Its own record has further notes. HSE06's is over 2.5."}]}]}